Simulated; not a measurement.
{"formula": "Sr3MnTiO7", "space_group": "I4mm", "property": "magnetic ordering temperature, exchange couplings and magnons", "method": {"name": "r²SCAN linear response, with a classical Monte Carlo", "program": "The DFT code and UppASD 6.0.2"}, "notes": ["The spins are turned slightly, with all the electrons free to relax, and the energy is mapped on E = −Σ J e·e over pairs of unit vectors, so a positive J favours parallel spins.", "The response leaves out the U with which the crystal was relaxed.", "The Curie–Weiss temperature is much rougher than an ordering temperature, and can have the wrong sign where couplings compete.", "A coupling's neighbours are the number of such pairs that an atom of its first site has, on average.", "With the same couplings, quantum spins S would have mean-field and Curie–Weiss temperatures (S + 1)/S times as large as these classical ones.", "The remaining notes are on the crystal's structure and ground state.", "In our tests on oxides, the gap in r²SCAN with a U missed measured ones by 0.5 eV on average, and was about as often too wide as too narrow.", "r²SCAN+U can choose the wrong magnetic order, or give one to a crystal that really has none."], "caution": "Some of these results are doubtful; see the notes after them.", "structure": {"cell": {"a": 3.854, "c": 20.213}, "sites": [["Sr", "2a", 0, 0, 0], ["Sr", "2a", 0, 0, 0.1797], ["Sr", "2a", 0, 0, 0.3682], ["Mn", "2a", 0, 0, 0.5853], ["Ti", "2a", 0, 0, 0.7792], ["O", "2a", 0, 0, 0.4912], ["O", "2a", 0, 0, 0.6799], ["O", "2a", 0, 0, 0.8763], ["O", "4b", 0, 0.5, 0.0865], ["O", "4b", 0, 0.5, 0.2782]], "relaxed_in": "r²SCAN+U (U = 1.7 eV on Mn and 1.4 eV on Ti)", "starting_structure": "a calculated one, made by putting other elements into a structure from the Materials Project or the Crystallography Open Database and relaxing it with the learned potential PET-OMat"}, "values": {"neel_temperature_K": 60, "mean_field_temperature_K": 172, "curie_weiss_temperature_K": -221, "model_keeps_the_order": true, "magnon_bandwidth_meV": 29, "fastest_magnon_speed_km_per_s": 12, "mean_spins_with_what_they_induce_μB": {"Mn": 2.96}, "chief_couplings": [{"pair": "Mn–Mn", "distance_Å": 3.85, "neighbours": 4, "spins": "opposed", "J_meV": -12.8}, {"pair": "Mn–Mn", "distance_Å": 5.45, "neighbours": 4, "spins": "parallel", "J_meV": -1.0}, {"pair": "Mn–Mn", "distance_Å": 7.71, "neighbours": 4, "spins": "parallel", "J_meV": -0.6}]}, "ground_state": {"method": "r²SCAN+U", "program": "dft", "energy_above_hull_meV_per_atom": 11, "magnetic_order": "antiferromagnetic"}, "notes_on_the_results": {"notes": ["In this calculation it is an insulator.", "All of one atom's couplings add up to: Mn +44.6 meV. In such a sum each counts as positive where it favours this order. The model fades them out between 7 and 14 Å, and each sum is of the faded ones, though the chief couplings are given whole. In the model, parallel spins lie 51 meV per spin above this order, with the structure held.", "In the model this order is stable against every small turn, so no spiral, canting or other order lies lower.", "In one direction its order has next to no stiffness, since its layers or chains are hardly coupled or since couplings cancel, and a lone layer or chain of such spins never quite orders. So the Monte Carlo's figure is only an estimate: the temperature at which the order spreads across the finite sample that was simulated, or across one of its layers. Whether and where the real crystal orders would depend on its anisotropy and on quantum fluctuations, which are left out.", "The magnons are from linear spin-wave theory without anisotropy. The long waves' speed in the slowest direction couldn't be settled.", "The response is on a k-mesh of 100 points, with a smearing of 0.05 eV.", "For Cr, Mn, Fe and Ni, r²SCAN's couplings are usually too strong (judging by Alaei et al., arXiv:2504.15764). Classical spins order too low, which partly hides that in the temperature."]}, "run_times": {"this_property": ["r²SCAN single point (24 atoms, 75 k-points, spin-polarised, light settings): 15 s on 16 vCPUs (AMD EPYC).", "r²SCAN single point with exchange couplings (24 atoms, 100 k-points, spin-polarised): 21 min on 16 vCPUs (Intel Xeon).", "UppASD, classical Heisenberg Monte Carlo temperature scan with the model's ground state and spin waves (2 spins and 76 couplings per cell, supercells of some thousands of spins): 3.3 min on 2 vCPUs (AMD EPYC).", "Together these used 5.7 vCPU-hours."]}}